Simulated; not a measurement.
{"formula": "Mn2ZnAs2", "space_group": "C2", "property": "each d shell's own U and V, and the gap and moments with them", "method": {"name": "linear response for U and V, starting from the crystal as relaxed in r²SCAN", "program": "dft", "settings": {"element": "Mn"}, "run_in": "PBEsol+U+V", "as_run": ["The DFT code calculated U and V by linear response in PBEsol, in the ground state's magnetic order and with no atom moved, and repeated that until they were self-consistent."], "by_quantity": ["band gap, spin moment of Mn: PBEsol with its own U and V"], "in_general": "U, the repulsion within a d shell, and V, that with the ligands' p shells, come from their occupations' response to shifted levels, self-consistently in PBEsol, on the ground state's structure and magnetic order. A U belongs to its functional and orbitals, here the 2+ ions'. Gaps missed measured ones by 0.7 eV on average. A 3d oxide's valence top can be falsely O p, as in LiCoO₂. The DFT code calculates the states, their responses and each U and V. Our own scripts take means, gaps and orbitals' shares from its outputs, and the middle of any V that it gives only as a range.", "caveats": ["U and V are calculated, but the orbitals on which they act were chosen here partly for giving gaps nearer to some measured ones, perhaps including this crystal's.", "This follows a structure of 1991, with all the Zn in octahedra. The real crystal may have Zn and Mn mixed."]}, "notes": ["The DFT code calculated U and V by linear response in PBEsol, in the ground state's magnetic order and with no atom moved, and repeated that until they were self-consistent."], "structure": {"cell": {"a": 6.626, "b": 4.449, "c": 6.719, "beta": 100.05}, "sites": [["Mn", "4c", 0.1672, 0, 0.3729], ["Zn", "2a", 0, 0.2421, 0], ["As", "4c", 0.2207, 0.013, 0.7603]], "relaxed_in": "r²SCAN", "starting_structure": "a calculated one from the Materials Project"}, "values": {"mean_U_by_linear_response_in_eV": 5.56, "mean_V_to_the_ligands_by_linear_response_in_eV": 0.31, "band_gap_by_PBEsol+U+V_in_eV": 0.67, "largest_moment_of_an_atom_by_PBEsol+U+V_in_μB": 4.26, "d_share_of_the_valence-band_top_by_PBEsol+U+V_in_%": 23}, "notes_on_the_results": {"notes": ["U: Mn 5.56 eV. V: Mn–As 0.36 eV at 2.51 Å and 0.22 to 0.31 eV at 2.57 Å. The Mn–As bonds of 2.61 Å take the V of those of 2.51 Å, here and in the mean, since they join the same two atoms of the cell.", "Raising the d levels of one Mn atom drives electrons out of its shell at 0.126 per eV with the potential held, and at 0.0750 once the other electrons have responded. U is roughly the difference of those two rates' reciprocals.", "Occupations of the natural d orbitals, out of 1: Mn, 5.25 electrons, majority 0.98 × 5 and minority 0.11, 0.08 × 2, 0.04 × 2.", "Band gap: U and V give 0.67 eV, the same U alone gives 0.61 eV, and plain PBEsol gives 0.19 eV.", "Moments within atomic spheres, with U and V, with the same U alone and with neither, in turn: Mn 4.26, 4.28 and 3.57 μB.", "Within 0.3 eV of the k-mesh's band edges, the valence band is 71% As p and 23% Mn d, and the conduction band 18% Mn d, 9% As p and 72% other orbitals. Here d is counted on the 2+ ions' orbitals, and the other orbitals are all the rest, such as s bands and the other cations' empty shells."]}, "run_times": {"this_calculation": ["PBEsol+U+V self-consistent Hubbard parameters by DFPT with ground states and bands (10 atoms, 9 k-points, 9-point q-mesh, spin-polarised): 2.3 min on 16 vCPUs (AMD EPYC)."]}}